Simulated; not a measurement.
{"formula": "CsRb2HgF6", "space_group": "P2_1/c", "property": "effective masses", "method": {"name": "r²SCAN without spin–orbit coupling or phonons, as the bare bands' conductivity masses, averaged over each edge's carriers at 300 K", "program": "The DFT code and BoltzTraP2 26.3.1"}, "notes": ["A carrier's mass is the harmonic mean over directions.", "The distance to the next band is the least at one k-point, among the states within 0.1 eV of the edge.", "The masses are averaged over magnetic domains.", "Spin–orbit coupling on its heavy atoms can change the masses markedly.", "The moments are held in their order, which a real crystal may have lost at 300 K. Another order, even of nearly the same energy, can halve or double a heavy mass.", "Values are capped at 50 mₑ. A heavier mass is only rough, and the interpolation's noise can make it far too light.", "The remaining notes are on the crystal's structure and ground state.", "r²SCAN can choose the wrong magnetic order, or give one to a crystal that really has none."], "caution": "Some of these results are doubtful; see the notes after them.", "structure": {"cell": {"a": 6.641, "b": 7.094, "c": 11.142, "beta": 124.04}, "sites": [["Cs", "2a", 0, 0, 0], ["Rb", "4e", 0.2141, 0.0458, 0.7375], ["Hg", "2d", 0.5, 0, 0.5], ["F", "4e", 0.2132, 0.1647, 0.4717], ["F", "4e", 0.2169, 0.7484, 0.3946], ["F", "4e", 0.4211, 0.0888, 0.2982]], "relaxed_in": "r²SCAN", "starting_structure": "a calculated one from the Alexandria database"}, "values": {"electron_mass_mₑ": "over 50", "electron_masses_by_direction_mₑ": {"at 19° from the normal to the bc plane": "over 50", "along b": "over 50", "at 19° from c": "over 50"}, "electron_density_of_states_mass_mₑ": 24, "effective_density_of_conduction_states_at_300_K_per_cm3": 2.9e+21, "distance_to_the_next_conduction_band_of_its_spin_eV": 0.0, "hole_mass_mₑ": 31, "hole_masses_by_direction_mₑ": {"along b": 20, "along a": 24, "normal to the ab plane": "over 50"}, "hole_density_of_states_mass_mₑ": 12, "effective_density_of_valence_states_at_300_K_per_cm3": 1.1e+21, "distance_to_the_next_valence_band_of_its_spin_eV": 0.0}, "ground_state": {"method": "r²SCAN", "program": "dft", "energy_above_hull_meV_per_atom": 20, "magnetic_order": "antiferromagnetic", "kind_of_order_is_decided_in_this_method": false}, "notes_on_the_results": {"notes": ["Electrons: 160 mₑ at 19° from the normal to the bc plane, 330 along b and 1200 at 19° from c, with a harmonic mean of 300. Their density-of-states mass, with all bands and valleys, is 24.0 mₑ. At the edge's own wavevector, the next band of its spin lies 0.02 eV higher. Among the states within 0.1 eV of the edge, that vertical distance falls to zero.", "Holes: 19.9 mₑ along b, 23.7 along a and 260 normal to the ab plane, with a harmonic mean of 31.2. Their density-of-states mass, with all bands and valleys, is 12.4 mₑ. At the edge's own wavevector, the next band of its spin lies 0.02 eV lower. Among the states within 0.1 eV of the edge, that vertical distance falls to zero.", "The gap of these bands, 0.41 eV, is well under HSE06's, 1.59, so their edges may be other states than the real ones, or have other shapes.", "The magnetic cell is twice as large as the crystal's primitive cell. That folds the bands, so the next band can be the same one, brought from another wavevector.", "The interpolation failed our checks on a uniform k-mesh of 75 points, so these masses are from one of 175, with any finer points near the band edges.", "The remaining notes are on the crystal's structure and ground state.", "The magnetic order is undecided, since the lowest states are too close to rank with confidence.", "The gap depends on the order: in r²SCAN and on the same k-points, another state, with a net moment of 1.0 μB per formula unit, has a gap that is 0.13 eV narrower.", "The ground state's band edges weren't searched for again with spin–orbit coupling, so its gap with that may be too wide.", "In r²SCAN, a gap as narrow as this crystal's is often half the real one, or less."], "on_the_method": {"known_error": "We have no test on magnets or on bands as narrow as its electrons' and holes', whose masses depend strongly on the functional, and whose real carriers often hop as small polarons."}}, "run_times": {"this_property": ["r²SCAN single point with band energies, 13 runs (40 atoms, 48 k-points, spin-polarised): from 2.7 min (bands at 38 k-points) to 18 min (bands at 160 k-points) on 16 vCPUs (Intel Xeon), summing to 86 min.", "BoltzTraP2, band interpolation and Boltzmann transport, 2 runs (40 atoms, 12 bands): 3 s (53 irreducible k-points) and 3 s (452 irreducible k-points) on 4 vCPUs (Intel Xeon).", "Together these used 23 vCPU-hours."]}}